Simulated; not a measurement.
{"material": "amorphous Si₆₈Al₁₉Zr₁₃ oxide", "nominal_atomic_percent": {"Al": 6.54, "O": 65.58, "Si": 23.41, "Zr": 4.48}, "how_its_cells_were_made": "The learned potential PET-MAD-S 1.6 cooled 6 melts of about 99 atoms (starting temperature 3600 to 4500 K) at 79 to 98 K/ps, with its pressure corrected to DFT's, to 45% of their starting temperature, and then to 300 K in a few ps. VASP, in r²SCAN+rVV10 without spin, then relaxed each glass's atoms and volume at 0 K. Springs kept the hot anions from pairing. So fast a quench leaves more disorder than a real glass has, and the composition may really crystallise or unmix.", "cell": "Number 5 of 6. One cell's values scatter about the glass's.", "atoms_in_the_cell": {"Al": 6, "O": 63, "Si": 23, "Zr": 4}, "structure": {"method": "A learned potential's quench, last relaxed in r²SCAN+rVV10 by our DFT code.", "cubic_cell_side_angstrom": 10.892, "positions_angstrom": {"Al": [[7.34, 9.97, 4.54], [4.38, 0.68, 4.7], [8.34, 8.03, 7.12], [9.26, 10.5, 8.34], [8.72, 4.43, 1.36], [6.93, 2.67, 10.82]], "O": [[10.63, 5.51, 8.75], [4.99, 7.36, 5.22], [1.58, 5.39, 2.15], [8.97, 10.37, 4.18], [3.52, 10.31, 3.8], [0.04, 0.39, 2.34], [7.55, 8.37, 8.62], [6.91, 3.44, 9.25], [9.83, 9.11, 7.24], [8.46, 10.59, 1.67], [1.26, 3.78, 4.24], [2.29, 5.52, 8.32], [2.79, 9.24, 1.25], [1.43, 4.66, 10.67], [10.0, 4.23, 2.63], [0.88, 1.97, 6.13], [4.89, 2.06, 3.71], [1.44, 10.07, 9.87], [4.98, 10.65, 1.73], [8.75, 6.33, 6.9], [3.33, 0.99, 6.04], [5.43, 1.88, 0.29], [3.57, 6.14, 0.24], [8.65, 6.11, 2.0], [5.72, 7.66, 10.55], [1.39, 10.21, 6.86], [6.1, 0.14, 5.37], [7.07, 3.82, 1.27], [0.71, 1.42, 10.77], [9.73, 3.54, 5.21], [7.94, 1.86, 5.73], [4.69, 5.13, 3.73], [7.56, 3.85, 3.93], [3.66, 3.88, 1.41], [9.17, 10.15, 10.02], [10.56, 6.66, 0.2], [7.62, 6.06, 9.65], [8.29, 1.64, 10.85], [6.41, 8.93, 3.53], [3.65, 5.41, 6.15], [6.65, 10.49, 10.62], [4.01, 10.66, 10.23], [8.97, 1.81, 3.22], [5.86, 1.87, 7.36], [9.55, 4.3, 10.68], [2.67, 6.9, 4.14], [10.67, 6.23, 4.31], [0.61, 4.68, 6.57], [3.22, 8.22, 9.71], [0.89, 7.42, 7.14], [6.91, 4.36, 7.02], [2.56, 0.81, 1.75], [7.8, 0.02, 7.49], [4.44, 3.86, 8.11], [0.43, 8.82, 4.96], [10.54, 0.74, 8.41], [7.36, 8.58, 5.76], [4.67, 6.37, 8.59], [8.25, 8.02, 0.35], [10.33, 8.18, 2.21], [7.26, 6.48, 4.26], [2.1, 1.29, 8.4], [1.05, 2.85, 1.87]], "Si": [[6.91, 0.95, 6.58], [7.26, 7.63, 10.01], [2.84, 9.57, 10.5], [9.39, 0.27, 2.84], [0.9, 5.87, 7.61], [5.27, 0.27, 0.23], [3.45, 10.43, 2.22], [2.63, 4.99, 0.87], [1.95, 0.88, 6.82], [0.46, 8.91, 6.56], [6.4, 7.76, 4.63], [10.84, 5.24, 10.38], [9.43, 7.34, 1.2], [3.97, 6.17, 4.75], [0.47, 3.42, 5.59], [0.94, 0.66, 9.37], [1.07, 1.31, 1.45], [3.79, 5.3, 7.75], [0.73, 4.11, 2.76], [4.31, 7.07, 10.01], [8.19, 0.04, 0.1], [5.97, 3.38, 7.9], [8.5, 2.66, 4.49]], "Zr": [[8.37, 4.97, 8.3], [5.25, 3.6, 2.63], [8.87, 5.49, 4.16], [0.9, 7.59, 3.53]]}}, "density": {"method": "The volume that VASP's r²SCAN+rVV10 gave after the learned potential's quench.", "known_error": "It was 4% from the measured density (root mean square) in 45 oxide glasses and dense films.", "g_per_cm3": 2.8}, "thermal_conductivity": {"method": "Calculated by the harmonic theory of Allen and Feldman, in r²SCAN+rVV10 without spin, by our plane-wave PAW DFT code. That relaxed the cell's atoms again at its volume, to 0.003 eV/Å, and found its force constants by perturbation theory, at 500 eV and Γ. They were interpolated to 4×4×4 wavevectors, with the long-ranged forces of the Born charges. A mode's diffusivity sums its couplings to the others by the heat flux, and we gave that sum's delta function a Gaussian's standard deviation of 1.5 meV, which is four spacings of the lower half of the modes. The modes have Bose–Einstein statistics, and the structure is frozen at every temperature. Anharmonicity, the long free paths of sound waves, any electrons' heat and a film's interfaces are left out.", "known_error": "It usually reads low, and it failed its check on films. For about 55 bulk oxide glasses at room temperature, it gave a median 0.8 of the measured value, and 0.65 to 1.1 for eight in ten. About a quarter of those were measured as diffusivities, which we multiplied by our own heat capacities. For 19 oxide and nitride films the median was 0.8 too, but that range was 0.5 to 1.6, and it predicted the changes between one laboratory's films no better than assuming none. In–Zn and In–Ga–Zn oxides read 0.45 to 0.75, and no oxide of Hf or Zr could be checked. Other temperatures are nearly unchecked, and the cold values can be much lower still, as Si₃N₄'s was at 100 K.", "cautions": ["Some of these results are doubtful; see the notes after them."], "at_300_k_w_per_m_k": 0.936, "along_x_y_and_z_at_300_k_w_per_m_k": [0.947, 0.908, 0.954], "by_temperature_w_per_m_k": {"100 K": 0.465, "150 K": 0.647, "200 K": 0.775, "250 K": 0.867, "300 K": 0.936, "400 K": 1.03, "500 K": 1.09, "600 K": 1.13}, "notes_on_the_results": {"cautions": ["In this cell, some interpolated modes away from Γ are imaginary, and are left out."]}}, "dielectric_response": {"method": "Perturbation theory in r²SCAN+rVV10 by our DFT code, on a shifted 2×2×2 mesh, with the ions' part from the harmonic modes at Γ. One soft mode can dominate that part in a cell.", "known_error": "These weren't themselves checked against measurements. In 356 oxide cells both constants were a median 2% above those of a method in VASP, whose static constant erred by about 25% against measured oxides. That one was 1.6 to 1.8 times too high for five of nine films with much La or Zr, and only 0.4 to 0.6 of the four highest measured constants, those of Nb₂O₅, SrTa₂O₆, LaLuO₃ and a bismuth borate.", "electronic_dielectric_constant": 2.55, "static_dielectric_constant": 7.11, "mean_born_charges_e": {"Al": 2.72, "O": -1.74, "Si": 3.3, "Zr": 4.31}}, "run_times": ["r²SCAN+rVV10 relaxation, perturbation theory with a field and Allen–Feldman sums in our DFT code (96 atoms): 405 s on 16 vCPUs (AMD EPYC)."]}